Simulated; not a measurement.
{"formula": "TiPd6Sb", "space_group": "P4/mmm", "property": "optical response and colour of a metal", "method": {"name": "r²SCAN", "program": "dft", "known_error": "In our tests on 21 metals, its reflectance near 633 nm missed the measured one by 4 percentage points in the median, but by 19 to 28 in copper, TiN and AuAl₂, and in an earlier test by 38 in VN."}, "notes": ["The spectrum is that of independent particles, without local fields or spin–orbit coupling. The free electrons' damping isn't calculated, but taken as 0.1 eV. The transitions between bands are smeared by 0.1 eV, and their lifetimes, which would smooth peaks and dips, are left out.", "A reflectance is a flat surface's at normal incidence, and the colour is that of its mirror reflection in daylight. They and ε are means over polarisations. The film is free-standing and has that mean ε, and the sunlight is AM1.5G. The sphere is far smaller than the wavelength, and a value for a range is a mean over photon energy.", "The lowest plasmon is taken as the first energy at which ε₁ rises through zero with an ε₂ under 2, or under 5 if that zero is sharp."], "structure": {"cell": {"a": 5.624, "c": 3.919}, "sites": [["Ti", "1a", 0, 0, 0], ["Pd", "2f", 0, 0.5, 0], ["Pd", "4k", 0.2409, 0.2409, 0.5], ["Sb", "1c", 0.5, 0.5, 0]], "relaxed_in": "r²SCAN", "starting_structure": "a calculated one from the Alexandria database"}, "values": {"unscreened_plasma_energy_of_free_electrons_eV": 3.1, "least_unscreened_plasma_energy_over_polarisations_eV": 2.47, "polarisation_of_plasmon_and_onset": "across c", "lowest_plasmon_eV": null, "interband_onset_eV": null, "reflectance_percent": {"450 nm": 65, "550 nm": 62, "633 nm": 65, "650 nm": 65}, "permittivity_at_633_nm": {"ε1": -5.3, "ε2": 35}, "interband_ε2": {"0.5 eV": 25, "0.75 eV": 36, "1 eV": 47, "1.25 eV": 46, "1.5 eV": 48, "2 eV": 33, "3 eV": 16, "5 eV": 7.2}, "plasmonic_quality_−ε1/ε2_at_633_nm": 0.15, "colour_CIELAB": {"L*": 83, "a*": 2, "b*": -1, "C*": 2}, "sunlight_absorbed_by_an_opaque_piece_percent": 37, "daylight_through_a_10_nm_film_percent": 14, "width_of_hyperbolic_range_eV": 0.0, "absorption_of_a_small_sphere_in_water_um2_per_um3": {"400 to 700 nm": 11, "700 to 1350 nm": 2.7}, "mean_interband_ε2_from_800_to_2500_nm": 42}, "ground_state": {"method": "r²SCAN", "program": "dft", "energy_above_hull_meV_per_atom": 46, "magnetic_order": "none"}, "notes_on_the_results": {"notes": ["The free electrons' plasma energy is 3.10 eV (3.4 across c and 2.5 along c). The plasmon is given for light polarised across c, where the crystal conducts best. That polarisation's ε₁ first rises through zero at 0.45 eV, but with an ε₂ of 36 that is too damped to count as a plasmon. That polarisation has no plasmon up to 24 eV.", "Up to 8 eV, the mean ε₂ of the transitions between bands has a local peak of 48 at 1.5 eV. For light polarised across c, the ε₂ of the transitions between bands is already over 1 at 0.3 eV, the lowest energy that is looked at, so no onset is given.", "At 633 nm, by axis, ε is −10 + 36i across c and 4.8 + 34i along c. Depending on the polarisation, it reflects 68% across c and 60% along c, a contrast of 8 points.", "The absorption of a small sphere of it in water has no strong, clear peak between 0.5 and 5 eV, but rises to 71 μm² per μm³ by 5 eV. The sphere's plasmon needs ε₁ near −3.5 and a small ε₂.", "From 1.71 eV to 2.16 eV, ε₁ is negative for one polarisation and positive for another, and that is the widest of several such stretches. But to count as hyperbolic it has to be larger in size than ε₂ in both, and no such range is 0.05 eV wide. Within that stretch it comes nearest at 1.87 eV, where ε is −8.4 + 42i across c and 6.3 + 33i along c."]}, "run_times": {"this_property": ["r²SCAN single point with independent-particle optics (8 atoms, 448 k-points, 112-point k-mesh for the optics, 142 bands, k·p interpolation between the k-points): 64 s on 4 vCPUs (AMD EPYC)."]}}